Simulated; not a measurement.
{"formula": "C8H14O4", "space_group": "P1", "property": "Bader charges", "method": {"name": "r²SCAN+rVV10, with Bader's analysis of the density", "program": "our DFT code", "known_error": "In our tests on over 100 crystals, our DFT code's and VASP's mean charges of an element differed by 0.01 e in the median, and by about 0.3 e at most, in perchlorates, where our DFT code's match a calculation with all the electrons."}, "notes": ["Sites are numbered by element in the order of the structure's list, and are given only where an element's atoms differ by 0.05 e or more.", "A Bader charge is not an oxidation state: in a salt it's usually smaller, and in an alloy it also counts how the atoms share the space.", "Our own script averages the atoms' charges, and gives any maximum of the density on a bond between two like atoms of a non-metal or metalloid to those atoms.", "The remaining notes are on the crystal's structure and ground state.", "In a crystal of molecules, the gap in r²SCAN+rVV10 was typically 35 to 45% narrower than by G₀W₀ in our tests."], "values": {"mean_charges_e": {"C": 0.33, "H": 0.16, "O": -1.21}, "charges_of_unlike_sites_e": {"C1": 0.5, "C2": 0.01, "C3": 0.01, "C4": 0.01, "C5": 0.02, "C6": 0.48, "C7": 1.66, "C8": -0.03, "H1": 0.03, "H2": 0.62, "H3": 0.63, "H4": 0.03, "H5": 0.65, "H6": 0.0, "H7": 0.01, "H8": 0.02, "H9": 0.02, "H10": 0.07, "H11": 0.06, "H12": 0.0, "H13": 0.02, "H14": 0.01, "O1": -1.16, "O2": -1.19, "O3": -1.25, "O4": -1.25}, "mean_basin_volumes_Å3": {"C": 7.3, "H": 5.7, "O": 16.2}}, "structure": {"cell": {"a": 5.622, "b": 6.106, "c": 6.42, "alpha": 93.11, "beta": 93.82, "gamma": 109.59}, "sites": [["C", "1a", 0, 0, 0], ["C", "1a", -0.0213, 0.8463, 0.1834], ["C", "1a", 0.1038, 0.2557, 0.0845], ["C", "1a", 0.2351, 0.899, 0.3076], ["C", "1a", 0.3637, 0.314, 0.2054], ["C", "1a", 0.3573, 0.1564, 0.3821], ["C", "1a", 0.6467, 0.7005, 0.7637], ["C", "1a", 0.7477, 0.9448, 0.8691], ["H", "1a", 0.1142, 0.3678, 0.9557], ["H", "1a", 0.1144, 0.8014, 0.8106], ["H", "1a", 0.2053, 0.1172, 0.6559], ["H", "1a", 0.2153, 0.7937, 0.4418], ["H", "1a", 0.3361, 0.4635, 0.6383], ["H", "1a", 0.3634, 0.8496, 0.2089], ["H", "1a", 0.4334, 0.4957, 0.2704], ["H", "1a", 0.5002, 0.2944, 0.0985], ["H", "1a", 0.5511, 0.1915, 0.4528], ["H", "1a", 0.6028, 0.9734, 0.9609], ["H", "1a", 0.7712, 0.0652, 0.7448], ["H", "1a", 0.8432, 0.8789, 0.2852], ["H", "1a", 0.9028, 0.6623, 0.1257], ["H", "1a", 0.9696, 0.2873, 0.1881], ["O", "1a", 0.1835, 0.9643, 0.867], ["O", "1a", 0.2123, 0.2177, 0.5383], ["O", "1a", 0.3999, 0.6288, 0.713], ["O", "1a", 0.7784, 0.5816, 0.7253]], "relaxed_in": "r²SCAN+rVV10", "starting_structure": "a measured one from the Crystallography Open Database"}, "ground_state": {"method": "r²SCAN+rVV10", "program": "our DFT code", "energy_above_hull_meV_per_atom": 111, "magnetic_order": "none"}, "notes_on_the_results": {"notes": ["The remaining notes are on the crystal's structure and ground state.", "Its volume ends 7% smaller than in the measured structure from which it began. The calculation leaves out thermal and zero-point expansion."]}, "run_times": {"this_property": ["Our DFT code, r²SCAN+rVV10 single point with Bader charges (26 atoms, 210 k-points): 14 s on 16 vCPUs (Intel Xeon)."]}}